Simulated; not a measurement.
{"formula": "Pb4IF7", "space_group": "Cmcm", "property": "band gap", "method": {"name": "HSE06, without phonons or spin–orbit coupling, but for the values that name the coupling", "program": "dft", "known_error": "In our tests on ten halides of Tl or Pb, HSE06 without spin–orbit coupling missed the measured gap by 0.3 eV on average, either way."}, "notes": ["The change that spin–orbit coupling makes to the gap is from HSE06 made self-consistent with it.", "In our tests on five halides of Tl or Pb, HSE06's gap with the coupling was 0.4 to 1.0 eV narrower than the measured one.", "Coordinates of k are in the reciprocal axes of the conventional cell."], "structure": {"cell": {"a": 6.093, "b": 24.964, "c": 6.018}, "sites": [["Pb", "4c", 0, 0.0465, 0.25], ["Pb", "4c", 0, 0.4414, 0.25], ["Pb", "4c", 0, 0.6737, 0.25], ["Pb", "4c", 0, 0.848, 0.25], ["I", "4c", 0, 0.2502, 0.25], ["F", "4c", 0, 0.9387, 0.25], ["F", "8e", 0.2744, 0, 0], ["F", "16h", 0.2327, 0.3795, 0.5197]], "relaxed_in": "r²SCAN", "starting_structure": "a calculated one from the Materials Project"}, "values": {"band_gap_eV": 3.92, "gap_type": "indirect", "valence_top_at": "zone-boundary point k = (0.5, 0.5, 0.5)", "conduction_bottom_at": "zone-boundary point k = (0, 1, 0)", "least_direct_gap_eV": 4.26, "least_direct_gap_at": "zone-boundary point k = (0, 1, 0)", "band_gap_with_spin_orbit_eV": 3.44, "least_direct_gap_with_spin_orbit_eV": 3.63}, "ground_state": {"method": "r²SCAN", "program": "dft", "energy_above_hull_meV_per_atom": 2, "band_gap_eV": 3.44, "band_gap_with_spin_orbit_eV": 2.95, "magnetic_order": "none"}, "run_times": {"this_property": ["HSE06 single point with band energies, 2 runs (24 atoms, 15 k-points): 49 s (bands at 9 k-points) and 70 s (bands at 4 k-points) on 16 vCPUs (AMD EPYC).", "HSE06+SOC single point with band energies (24 atoms, 15 k-points, bands at 4 k-points): 10 min on 8 vCPUs (AMD EPYC).", "Together these used 1.9 vCPU-hours."]}}